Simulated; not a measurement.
{"formula": "Ag2AuV3S6", "space_group": "P-62m", "property": "electric field gradients and quadrupole couplings", "method": {"name": "r²SCAN", "program": "dft", "known_error": "These runs use the DFT code's usual PAW data, as the ground state did."}, "notes": ["The gradients are for atoms at rest. Vzz is the tensor's principal value of largest size. A coupling is the size of eQVzz/h, for the isotope's tabulated quadrupole moment Q (Stone, IAEA, INDC(NDS)-0833, 2021). A site's number counts its element's sites in the structure's order.", "Spin–orbit coupling is left out, which can move the gradients at and beside Au. In our tests it moved some heavy elements' by next to nothing, and Bi's in Bi₂Se₃ by over half.", "The gradients are those of the magnetic state, whose order, uneven filling of the orbitals or slight distortion can give a site a gradient or an asymmetry that the structure's symmetry forbids. Where it makes a site's atoms differ, the largest is given. An NQR line leaves out the hyperfine field of that order, which would split it."], "caution": "Some of these results are doubtful; see the notes after them.", "structure": {"cell": {"a": 5.611, "c": 7.613}, "sites": [["Ag", "2c", "1/3", "2/3", 0], ["Au", "1a", 0, 0, 0], ["V", "3g", 0.3328, 0, 0.5], ["S", "2e", 0, 0, 0.3101], ["S", "4h", "1/3", "2/3", 0.3131]], "relaxed_in": "r²SCAN", "starting_structure": "a calculated one, made by putting other elements into a structure from the Materials Project or the Crystallography Open Database and relaxing it with the learned potential PET-OMat"}, "values": {"sites": {"Ag": {"Vzz_1e21_V_per_m2": -18.6, "asymmetry": 0.01}, "Au": {"Vzz_1e21_V_per_m2": -40.7, "asymmetry": 0.02, "Vzz_axis": "along c (towards a neighbouring S)", "isotope": "197Au", "quadrupole_coupling_size_MHz": 538, "highest_NQR_line_MHz": 269}, "V": {"Vzz_1e21_V_per_m2": -3.91, "asymmetry": 0.5, "isotope": "51V", "quadrupole_coupling_size_MHz": 4.92, "highest_NQR_line_MHz": 1.03}, "S1": {"Vzz_1e21_V_per_m2": 6.74, "asymmetry": 0.05, "isotope": "33S", "quadrupole_coupling_size_MHz": 11.3, "highest_NQR_line_MHz": 5.66}, "S2": {"Vzz_1e21_V_per_m2": 2.54, "asymmetry": 0.15, "isotope": "33S", "quadrupole_coupling_size_MHz": 4.26, "highest_NQR_line_MHz": 2.14}}}, "ground_state": {"method": "r²SCAN", "program": "dft", "energy_above_hull_meV_per_atom": 1, "magnetic_order": "antiferromagnetic"}, "notes_on_the_results": {"notes": ["By Löwdin's projections in the DFT code, Au's d orbitals hold 9.68 electrons, and dxy + dx²−y² − (dxz + dyz)/2 − dz² is +0.23, with z along the axis of Vzz. These counts move charge from anions to cations, so they compare only between sites with like neighbours, and to about 0.03 electron. A positive imbalance makes Vzz more positive, but uneven p orbitals, which aren't counted, often outweigh it.", "The gradient at Au is less sure than the known error says. Those of linear gold(I) were 11 to 38% too small, and those of square-planar gold(III) up to 1.9 mm/s off, most of all where the measured one is near zero.", "At Ag, V, S1 and S2, a coarser mesh of k-points may change the gradient by up to a quarter, or by 0.04 × 10²¹ V/m² where it is small.", "The remaining notes are on the crystal's structure and ground state.", "DFT often gives a metal weak moments that the real one lacks, so this one's may not be real.", "In its magnetic order, a distortion strains the crystal by up to 0.4% and shifts atoms by up to 0.02 Å, which is averaged out in the structure that is given.", "The ground state's bands, in r²SCAN, touch or overlap only slightly, and that functional can close a real gap."]}, "run_times": {"this_property": ["r²SCAN single point with electric field gradients (24 atoms, 480 k-points, spin-polarised): 4.7 min on 16 vCPUs (Intel Xeon).", "r²SCAN single point with electric field gradients on a coarser k-mesh as a check (24 atoms, 224 k-points, spin-polarised): 4.4 min on 16 vCPUs (Intel Xeon).", "r²SCAN single point, 2 runs (24 atoms, 350 k-points, spin-polarised): 7.8 to 17 min each on 16 vCPUs (AMD EPYC).", "Together these used 9.1 vCPU-hours."]}}